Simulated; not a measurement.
{"formula": "CaIrGa4", "space_group": "Pmma", "property": "electric field gradients and quadrupole couplings", "method": {"name": "r²SCAN", "program": "dft", "known_error": "These runs use's own PAW data, which differ from the ground state's."}, "notes": ["The gradients are for atoms at rest. Vzz is the tensor's principal value of largest size. A coupling is the size of eQVzz/h, for the isotope's tabulated quadrupole moment Q (Stone, IAEA, INDC(NDS)-0833, 2021). A site's number counts its element's sites in the structure's order.", "Spin–orbit coupling is left out, which can move the gradients at and beside Ir. In our tests it moved some heavy elements' by next to nothing, and Bi's in Bi₂Se₃ by over half."], "caution": "Some of these results are doubtful; see the notes after them.", "values": {"sites": {"Ca": {"Vzz_1e21_V_per_m2": -2.39, "asymmetry": 0.96, "isotope": "43Ca", "quadrupole_coupling_size_MHz": 2.36, "highest_NQR_line_MHz": 0.456}, "Ir": {"Vzz_1e21_V_per_m2": 1.52, "asymmetry": 0.85, "Vzz_axis": "along b", "isotope": "191Ir", "quadrupole_coupling_size_MHz": 30.0, "highest_NQR_line_MHz": 16.7}, "Ga1": {"Vzz_1e21_V_per_m2": -19.6, "asymmetry": 0.15, "isotope": "69Ga", "quadrupole_coupling_size_MHz": 80.9, "highest_NQR_line_MHz": 40.6}, "Ga2": {"Vzz_1e21_V_per_m2": 4.4, "asymmetry": 0.29, "isotope": "69Ga", "quadrupole_coupling_size_MHz": 18.2, "highest_NQR_line_MHz": 9.21}, "Ga3": {"Vzz_1e21_V_per_m2": 6.66, "asymmetry": 0.42, "isotope": "69Ga", "quadrupole_coupling_size_MHz": 27.6, "highest_NQR_line_MHz": 14.2}}}, "structure": {"cell": {"a": 7.877, "b": 4.002, "c": 6.952}, "sites": [["Ca", "2e", 0.25, 0, 0.382], ["Ir", "2e", 0.25, 0, 0.808], ["Ga", "2a", 0, 0, 0], ["Ga", "2f", 0.25, 0.5, 0.0594], ["Ga", "4j", 0.0631, 0.5, 0.6856]], "relaxed_in": "r²SCAN", "starting_structure": "a calculated one from the Alexandria database"}, "ground_state": {"method": "r²SCAN", "program": "dft", "energy_above_hull_meV_per_atom": 42, "magnetic_order": "none"}, "notes_on_the_results": {"notes": ["At Ir, a coarser mesh of k-points changes the gradient by 20%.", "By Löwdin's projections in the DFT code, Ir's d orbitals hold 8.10 electrons, and dxy + dx²−y² − (dxz + dyz)/2 − dz² is −0.02, with z along the axis of Vzz. These counts move charge from anions to cations, so they compare only between sites with like neighbours, and to about 0.03 electron. A positive imbalance makes Vzz more positive, but uneven p orbitals, which aren't counted, often outweigh it.", "The gradient at Ir is less sure than the known error says.", "At Ca, Ga1, Ga2 and Ga3, a coarser mesh of k-points may change the gradient by up to a quarter, or by 0.04 × 10²¹ V/m² where it is small.", "Where the asymmetry is near 1, Vzz's sign and axis say little."]}, "run_times": {"this_property": ["r²SCAN single point with electric field gradients (12 atoms, 840 k-points): 2.4 min on 4 vCPUs (Intel Xeon).", "r²SCAN single point with electric field gradients on a coarser k-mesh as a check (12 atoms, 400 k-points): 34 s on 4 vCPUs (Intel Xeon).", "r²SCAN single point (12 atoms, 400 k-points): 44 s on 4 vCPUs (AMD EPYC).", "Together these used 15 vCPU-minutes."]}}